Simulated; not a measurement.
{"formula": "ZnNi3B4O10", "space_group": "P1", "property": "spontaneous polarisation and its reversal", "method": {"name": "r²SCAN+U (U = 2.4 eV on Ni), by the Berry phase along a path from a relaxed non-polar structure, at 0 K", "program": "The DFT code, with our own scripts for that structure, the path, the branch and the barrier", "known_error": "No measurement tests this route's polarisation, but those of 22 ferroelectric phases were typically 28% from the measured ones in our tests."}, "notes": ["The polarisation by this route is the change from the reference, a non-polar structure halfway to the reversed crystal, on the one branch that the Berry phase follows over 11 points of a path from there to the crystal, which are interpolated and not relaxed. It is the charge that this route carries, and one that moves other atoms, or turns whole molecules, can give another size or the opposite sign.", "The components add as vectors along the cell's oblique axes, and so aren't projections.", "The reference was relaxed with its symmetry held, and is given with its own axes, origin and order of sites.", "The reference is the top of the path. Another route could be easier.", "The ideal field comes from the path's steepest slope of the energy against the polarisation, with the whole crystal turning over at once. Real crystals switch at far lower fields, by moving the walls between domains, if they don't break down first.", "Of five far references that were found, DFT was given only the two that a learned potential, PET-OMat, chose after relaxing each itself. No value here is the potential's.", "References were sought only in the cell of the crystal's magnetic order. An antipolar order that needs a larger cell wasn't tried, and could lie far lower, even below the crystal.", "Beside a near reference, a far one is taken for the top of the polar well only where a firm path with a low barrier leads to it.", "The remaining notes are on the crystal's structure and ground state.", "In our tests on oxides of divalent Mn or Ni, the gap in r²SCAN with a U was mostly too narrow, by up to 1.8 eV.", "r²SCAN+U can choose the wrong magnetic order, or give one to a crystal that really has none."], "caution": "Some of these results are doubtful; see the notes after them.", "values": {"spontaneous_polarisation_μC_per_cm2": null, "switching_barrier_upper_bound_meV_per_atom": 183, "polar_well_depth_upper_bound_meV_per_atom": 183, "ideal_switching_field_upper_bound_MV_per_cm": 99.0, "polarisation_by_this_route_μC_per_cm2": 63.8, "its_components_along_the_axes_μC_per_cm2": {"a": 28.4, "b": -31.5, "c": 40.0}, "quanta_between_branches_μC_per_cm2": {"a": 29.3, "b": 58.3, "c": 86.3}, "shifts_along_the_polarisation_Å": {"Zn": 0.86, "Ni1": 0.14, "Ni2": 0.17, "Ni3": 0.16, "B1": 0.76, "B2": 0.74, "B3": -0.19, "B4": 0.07, "O1": -0.47, "O2": -0.06, "O3": 0.15, "O4": 0.09, "O5": -0.03, "O6": -0.42, "O7": 0.2, "O8": 0.09, "O9": 0.25, "O10": 0.19}, "reference_band_gap_eV": 3.4, "reference_energy_above_the_crystal_meV_per_atom": 183, "reference_structure": {"space_group": "P-1", "cell": {"a": 3.113, "b": 6.196, "c": 9.317, "alpha": 76.49, "beta": 88.55, "gamma": 88.01}, "sites": [["Zn", "1a", 0, 0, 0], ["Ni", "1g", 0, 0.5, 0.5], ["Ni", "2i", 0.4895, 0.7146, 0.723], ["B", "1b", 0, 0, 0.5], ["B", "1c", 0, 0.5, 0], ["B", "2i", 0.4935, 0.7861, 0.251], ["O", "2i", 0.0026, 0.2075, 0.435], ["O", "2i", 0.0147, 0.3593, 0.123], ["O", "2i", 0.4381, 0.8032, 0.1014], ["O", "2i", 0.439, 0.0373, 0.6933], ["O", "2i", 0.4989, 0.4267, 0.6548]]}}, "structure": {"cell": {"a": 3.104, "b": 6.178, "c": 9.135, "alpha": 104.26, "beta": 90.3, "gamma": 91.89}, "sites": [["Zn", "1a", -0.0001, 0.0019, 0.0042], ["Ni", "1a", 0.4613, 0.4207, 0.7079], ["Ni", "1a", 0.4926, 0.8372, 0.2565], ["Ni", "1a", 0.9731, 0.5947, 0.463], ["B", "1a", 0.0375, 0.5332, 0.0013], ["B", "1a", 0.0661, 0.0933, 0.5276], ["B", "1a", 0.3982, 0.3371, 0.1936], ["B", "1a", 0.4319, 0.8964, 0.7175], ["O", "1a", 0.1785, 0.3574, 0.0609], ["O", "1a", 0.2888, 0.0722, 0.6592], ["O", "1a", 0.4732, 0.5239, 0.3087], ["O", "1a", 0.478, 0.6918, 0.62], ["O", "1a", 0.5034, 0.9413, 0.8668], ["O", "1a", 0.5103, 0.1258, 0.186], ["O", "1a", 0.9589, 0.3081, 0.5393], ["O", "1a", 0.9648, 0.4923, 0.852], ["O", "1a", 0.9923, 0.7384, 0.1008], ["O", "1a", 0.9886, 0.9094, 0.4124]], "relaxed_in": "r²SCAN+U (U = 2.4 eV on Ni)", "starting_structure": "a calculated one from the Materials Project"}, "ground_state": {"method": "r²SCAN+U", "program": "dft", "energy_above_hull_meV_per_atom": 19, "magnetic_order": "antiferromagnetic"}, "notes_on_the_results": {"notes": ["The polarisation is given as this route's and not as the crystal's, since the route breaks covalent bonds of B and O, and so doesn't show that a field could reverse the crystal.", "The shifts of the crystal's sites run from the reference to the crystal, and are measured from the mean of the O atoms. The largest shift in any direction is 0.92 Å, of Zn.", "The path has a gap at every point that was calculated.", "The search went on to far references, which take a large shear, or a shift of over 1.2 Å for some atom or 0.56 Å as a root mean square. Their paths' values are printed only for comparison, since a real crystal may well not switch by so long a route.", "A far one, in space group P-1, lies 183 meV per atom above the crystal. Its unrelaxed path's barrier is 365 meV per atom, and it carries 62.8 μC/cm².", "A far one, in space group P-1, lies 50.5 meV per atom above the crystal. Its unrelaxed path's barrier is 857 meV per atom, and it carries 3.5 μC/cm²."]}, "run_times": {"this_property": ["r²SCAN+U relaxation, 5 runs (36 atoms, 32 k-points, spin-polarised): from 15 s (2 steps) to 83 s (16 steps) on 16 vCPUs (AMD EPYC), summing to 3.3 min.", "r²SCAN+U single point, 3 runs (36 atoms, spin-polarised): from 31 s (120 k-points) to 76 s (144 k-points) on 16 vCPUs (AMD EPYC), summing to 2.4 min.", "r²SCAN+U single point with band energies, 6 runs (36 atoms, spin-polarised): from 39 s (120 k-points, bands at 30 k-points) to 82 s (144 k-points, bands at 84 k-points) on 16 vCPUs (AMD EPYC), summing to 6.3 min.", "r²SCAN+U single point with Berry-phase polarisation, 46 runs (36 atoms, spin-polarised): from 17 s (48 k-points) to 55 s (72 k-points) on 16 vCPUs (AMD EPYC), summing to 26 min.", "The learned potential PET-OMat, screening of polarisation-switching paths (36 atoms, 5 paths): 74 s on 4 vCPUs (AMD EPYC).", "Together these used 10 vCPU-hours."]}}